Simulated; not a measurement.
{"formula": "SnS2", "space_group": "P-3m1", "property": "the phonon spectrum, its stability, and the vibrational entropy and zero-point energy", "method": {"name": "harmonic phonons, starting from the crystal as relaxed in r²SCAN+rVV10", "program": "dft", "settings": {"functional": "PBEsol"}, "run_in": "PBEsol", "as_run": ["The crystal was first relaxed again in that method, from 23.08 to 23.35 Å³ per atom. That method has no dispersion forces, so the low modes that move whole layers, chains or molecules are unsure.", "The LO–TO splitting is from Born charges and ε∞ found by perturbation theory with PBEsol."], "by_quantity": ["standard entropy: PBEsol, harmonic, at 298 K, on the crystal relaxed again in that", "heat capacity: PBEsol, harmonic, at constant volume, at 298 K, on the crystal relaxed again in that", "highest phonon at Γ without LO–TO splitting: PBEsol, harmonic, on the crystal relaxed again in that"], "in_general": "Force constants come from frozen waves, after relaxing the crystal again if the functional is another, and the LO–TO splitting from Born charges. Anharmonicity is left out, so a structure that heat keeps stable can have imaginary modes. Soft modes depend strongly on the cell, and therefore on the functional. Nine in ten simple crystals' entropies lie within 6% of measured ones (76 tests; CRC Handbook; Robie and Hemingway, 1995). The DFT code gives the forces and Born charges. Our own scripts find the force constants and frequencies at the calculated wavevectors. phonopy interpolates between them, and the scripts sum over its modes."}, "notes": ["Dispersion: every mode's frequency in cm⁻¹ along three lines from Γ, in the reciprocal axes of the conventional cell, up to the wave that doubles the primitive cell. A point with * is interpolated. At ζ = 0 the modes have the field of a long wave along that line."], "caution": "Some of these results are doubtful; see the notes after them.", "structure": {"cell": {"a": 3.661, "c": 5.965}, "sites": [["Sn", "1a", 0, 0, 0], ["S", "2d", "1/3", "2/3", 0.2455]], "relaxed_in": "r²SCAN+rVV10", "starting_structure": "a measured one from the Crystallography Open Database"}, "values": {"has_no_imaginary_phonon_by_PBEsol": true, "lowest_optical_phonon_at_Γ_(negative_if_imaginary)_by_PBEsol_in_cm⁻¹": 200, "highest_phonon_at_Γ_without_the_LO_shift_by_PBEsol_in_cm⁻¹": 339, "lowest_phonon_among_the_waves_that_double_the_cell_(negative_if_imaginary)_by_PBEsol_in_cm⁻¹": 20, "most_imaginary_phonon_(negative_or_0_if_there_is_none)_by_PBEsol_in_cm⁻¹": 0, "top_of_the_phonon_spectrum_by_PBEsol_in_cm⁻¹": 352, "mean_phonon_frequency_by_PBEsol_in_cm⁻¹": 204, "ratio_of_the_lowest_phonon_gap's_upper_edge_to_its_lower_(1_if_there_is_no_gap)_by_PBEsol": 1.08, "zero-point_energy_by_PBEsol_in_meV_per_atom": 37.9, "vibrational_entropy_at_298_K_by_PBEsol_in_J/(K·mol_of_atoms)": 30.2, "harmonic_heat_capacity_at_298_K_by_PBEsol_in_J/(K·mol_of_atoms)": 22.7}, "notes_on_the_results": {"notes": ["Harmonic phonons with PBEsol, by frozen waves at 14 distinct wavevectors, interpolated by phonopy from a superlattice that is at least 17 Å across. The crystal was first relaxed again in that method, from 23.08 to 23.35 Å³ per atom. That method has no dispersion forces, so the low modes that move whole layers, chains or molecules are unsure. The LO–TO splitting is from Born charges and ε∞ found by perturbation theory with PBEsol.", "Structure in PBEsol: {\"group\": \"P-3m1\", \"cell\": {\"a\": 3.651, \"c\": 6.07}, \"sites\": [[\"Sn\", \"1a\", 0, 0, 0], [\"S\", \"2d\", \"1/3\", \"2/3\", 0.2428]]} Neighbours: Sn has 6 S at 2.57 Å [SnS₆ octahedron]. S has 3 Sn at 2.57 Å. The shortest Sn–Sn distance is 3.65 Å.", "Stability: no mode is imaginary at the wavevectors that were calculated, and the interpolation finds none between them, though it can miss a weak instability to a uniform strain.", "At Γ the optical modes are at 200 (×2), 204 (×2), 304 and 339 cm⁻¹. That is without the field of a longitudinal wave, with which the highest is 351 cm⁻¹. The whole spectrum's top is 352 cm⁻¹.", "On the zone's boundary, where a wave doubles the cell, the lowest mode at each point is 20 cm⁻¹ at A, 70 cm⁻¹ at L and 70 cm⁻¹ at M. The softest has 67% of its kinetic energy on Sn and 33% on S, and moves the atoms mostly perpendicular to c.", "Branches, with each element's share of their kinetic energy: 3 from 0 to 167 cm⁻¹ (77% Sn, 23% S); 6 from 180 to 352 cm⁻¹ (89% S, 11% Sn). The gap between them is 13 cm⁻¹ wide, and the frequency of its upper edge is 1.08 times that of its lower edge.", "The mean frequency is 204 cm⁻¹. By element it is 134 for Sn and 239 for S. At 298 K the root-mean-square displacement along one axis, averaged over all directions, is 0.118 Å for Sn and 0.119 Å for S.", "The zero-point energy is 37.9 meV per atom, and the vibrational free energy, with it, is −9 meV per atom at 298 K, −132 at 600 K and −354 at 1000 K. At 298 K the entropy is 30.2 and the heat capacity at constant volume 22.7 J/(K·mol of atoms), which is 91% of 3R. These leave out anharmonicity and thermal expansion.", "Along (ζ, 0, 0), ζ = 0: 0 (×3), 200 (×2), 204, 299, 304, 339; ζ = 1/8*: 19, 36, 68, 194, 215, 219, 292, 307, 325; ζ = 1/4*: 43, 67, 123, 188, 228, 248, 281, 295, 312; ζ = 3/8*: 62, 87, 157, 182, 236, 256, 271, 293, 308; ζ = 1/2: 70, 94, 166, 180, 240, 250, 276, 294, 305.", "Along (ζ, ζ, 0), ζ = 0: as above; ζ = 1/6: 48, 90, 127, 204, 224, 250, 286, 295, 301; ζ = 1/4*: 66, 120, 148, 217, 242, 246, 278, 294, 296; ζ = 1/3: 68, 141 (×2), 233, 244 (×2), 271, 294 (×2); ζ = 1/2: 70, 94, 166, 180, 240, 250, 276, 294, 305.", "Along (0, 0, ζ), ζ = 0: 0 (×3), 200 (×2), 204 (×2), 304, 351; ζ = 1/8*: 6 (×2), 11, 198 (×2), 206 (×2), 304, 351; ζ = 1/4*: 13 (×2), 20, 196 (×2), 208 (×2), 304, 351; ζ = 3/8*: 18 (×2), 25, 194 (×2), 209 (×2), 304, 352; ζ = 1/2: 20 (×2), 27, 193 (×2), 209 (×2), 303, 352."], "on_the_method": {"caveats": ["Harmonic phonons with PBEsol, by frozen waves at 14 distinct wavevectors, interpolated by phonopy from a superlattice that is at least 17 Å across. The crystal was first relaxed again in that method, from 23.08 to 23.35 Å³ per atom. That method has no dispersion forces, so the low modes that move whole layers, chains or molecules are unsure."]}}, "run_times": {"this_calculation": ["PBEsol single point, 24 runs: from 3 s (3 atoms, 196 k-points) to 48 s (9 atoms, 192 k-points) on 4 vCPUs (Intel Xeon), summing to 7.0 min.", "PBEsol single point, 26 runs (18 atoms, 96 k-points): 11 to 35 s each on 16 vCPUs (Intel Xeon), summing to 8.0 min.", "PBEsol relaxation, 2 runs (3 atoms): 4 s (600 k-points, 4 steps) and 5 s (196 k-points, 10 steps) on 4 vCPUs (Intel Xeon).", "PBEsol single point with band energies, 4 runs (3 atoms, 196 k-points): from 1 s (bands at 31 k-points) to 2 s (bands at 127 k-points) on 4 vCPUs (Intel Xeon), summing to 5 s.", "PBEsol DFPT permittivity and Born charges with their ground state (3 atoms, 243 k-points, 400-point k-mesh for the field's response in a reduced basis): 22 s on 4 vCPUs (Intel Xeon).", "phonopy, phonon spectrum and thermal properties from given force constants (3 atoms): 2 s on 4 vCPUs (AMD EPYC).", "phonopy, phonon dispersion from given force constants (3 atoms): 2 s on 4 vCPUs (AMD EPYC).", "Together these used 2.6 vCPU-hours."]}}